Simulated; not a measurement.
{"formula": "FrRuF6", "space_group": "R-3m", "property": "magnetocrystalline anisotropy and orbital moments", "method": {"name": "r²SCAN with spin–orbit coupling, in the projected form, by second variation", "program": "dft", "known_error": "On insulators with first-row d³ or high-spin d⁵ ions in our tests, it missed the measured anisotropy by up to 0.35 meV per magnetic atom. On eight of those in the DFT code, second variation missed by up to 0.13 meV, which was half of that crystal's measured value, and gave the wrong sign for one with a tiny anisotropy. r²SCAN has no unique form for spins that can tilt. On 60 random magnets with small cells, in the DFT code but with older PAW data and coarser k-meshes, the spin–orbit part in its multicollinear form, which we trust less, differed from the projected form's by a median of 21%, and had the other sign for 6. In the projected form, second variation came within 10% of self-consistent runs for 56 of the 58 of those that had both."}, "notes": ["In the calculated order, spins are opposed in all of the Ru–Ru pairs at 5.42 Å and in none at 7.18 Å. The real crystal's pattern can be another.", "With so heavy an element, second variation can be a third off a self-consistent result.", "With 4d and 5d ions we have set three insulators against measurements, whose sizes are uncertain by a factor of two or three. For SrRu₂O₆ and NaOsO₃ r²SCAN gave the measured easy axis, but a smaller size, by up to about five times, or fifteen with canting left out. For (NH₄)₂ReF₆, with rubidium standing in for its ammonium, it gave about twice the size that a powder's susceptibility suggests, and the other sign.", "The anisotropy is for 0 K, and includes the dipolar energy. We haven't tested the orbital moments against measurements.", "The remaining notes are on the crystal's structure and ground state.", "Nearly all the compounds of Fr from which the hull is built are copies of like elements' compounds, so a missing competing phase is likelier than usual.", "With spin–orbit coupling a gap in r²SCAN is usually too narrow, so it needn't be nearer the real one than the gap without.", "The magnetic orders were compared without spin–orbit coupling, which is strong on Ru, and can change which is lowest.", "r²SCAN can choose the wrong magnetic order, or give one to a crystal that really has none."], "caution": "Some of these results are doubtful; see the notes after them.", "structure": {"cell": {"a": 8.12, "c": 8.151}, "sites": [["Fr", "3a", 0, 0, 0], ["Ru", "3b", 0, 0, 0.5], ["F", "18h", 0.1077, 0.8923, 0.6343]], "relaxed_in": "r²SCAN", "starting_structure": "a guess, made by putting other elements into another crystal's structure, with its cell estimated from like compounds, by learned potentials and a fit to DFT's volumes"}, "values": {"anisotropy_constant_MJ_per_m3": -0.34, "anisotropy_energy_meV_per_magnetic_atom": -0.33, "easy_plane_at_right_angles_to": "c", "direction_is_clear_of_the_known_error": false, "orbital_moments_μB": {"spins along c": {"Ru": -0.027, "F": 0.004}, "spins along a": {"Ru": -0.03, "F": 0.004}}}, "ground_state": {"method": "r²SCAN", "program": "dft", "energy_above_hull_meV_per_atom": 0, "magnetic_order": "antiferromagnetic"}, "notes_on_the_results": {"notes": ["Spin–orbit coupling is added to the collinear state by second variation. In r²SCAN the spin moments within atomic spheres are Ru ±1.63, F ±0.12 μB. Without spin–orbit coupling, and on a rough k-mesh, the gap is about 2.3 eV.", "The spins come out lying in the plane at right angles to c. Along c they cost 0.332 meV per magnetic atom more, so K = −0.342 MJ/m³. In our tests on insulators semilocal functionals have missed by as much as this K, so which direction is easiest is in some doubt.", "In meV per magnetic atom, the energy along a less that along c is made of −0.335 from spin–orbit coupling in second variation and +0.004 from the dipolar fields between the atoms (without a sample's shape). Half the change in each element's spin–orbit energy is Fr −0.040, Ru −0.306, F −0.002. That splits what two elements cause together equally between them, and would add up to the first part if second order were exact.", "Orbital moments are means over a site's atoms, projected on orthogonalised (Löwdin) atomic orbitals, in second variation, and positive where parallel to the atom's spin.", "The dipolar part is summed over the spin density of the run without spin–orbit coupling. It leaves out each atom's field on itself, taking an atom to be all the points that lie nearest to it. With touching spheres as the atoms, it would be +0.003 meV per magnetic atom, in place of +0.004.", "In its projected form, r²SCAN sees the spin density only along the direction that is being tested, so a tilt of the spins away from that direction has no exchange field.", "The finest k-mesh has 400 points, with a smearing of 0.05 eV. The directions are compared by their free energies at that smearing. The PAW data and the cutoff, of 627 eV, are the defaults of the DFT code.", "The remaining notes are on the crystal's structure and ground state.", "Without a U, the gap in r²SCAN of a compound with moments on an open d shell can be several times too narrow."]}, "run_times": {"this_property": ["r²SCAN single point (16 atoms, 50 k-points, spin-polarised): 15 s on 4 vCPUs (Intel Xeon).", "NumPy and SciPy, dipolar sum over the spin density: 11 s on 4 vCPUs (Intel Xeon).", "r²SCAN single point with force-theorem magnetic anisotropy, continued from the converged state, 2 runs (16 atoms, 50 k-points, spin-polarised): 50 s and 2.2 min (400-point k-mesh for the non-self-consistent bands) on 4 vCPUs (Intel Xeon).", "Together these used 14 vCPU-minutes."]}}